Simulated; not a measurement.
{"material": "amorphous SiO₂/largely crystalline HfO₂ with an oxide layer of 75% Ti and 25% Bi", "family": "dipole layers between amorphous silica and largely crystalline hafnia", "design": {"dopant": "Ti", "codopant": "Bi", "share": 25}, "added_cations_1e14_per_cm2": {"Bi": 1.81, "Ti": 5.44}, "method": "Learned potentials made this structure. NEP89 quenched the two films, and PET-MAD relaxed them, and then, with every mass set to 25 u, melted the middle of the stack at 5000 K, held it at 3200 K for 4.5 ps, cooled it to 1400 K in 9 ps and then to 100 K, and relaxed it. r²SCAN at 500 eV (PAW, Γ point, dipole correction) then relaxed it for up to 12 steps, towards 0.12 eV/Å. Atoms tagged 0 stayed where the potentials put them, and those tagged 2 moved as one body. The undoped stacks' and crystalline oxides' values were calculated beforehand in the DFT code, with the same PAW files. A threshold shift is the vacuum step of a blank, which is the same stack with a layer of HfO₂, less this stack's.", "check_against_measurements": "This method missed its check: for six elements, differences between mean shifts were 0.32 V off, where 0.25 was allowed and predicting no change gives 0.44. That supports a large change's direction, and not its size. The other quantities are unchecked. No measured shift was compared for Bi. Measured with Ti alone, in other stacks: about +0.25 V for 1 nm of its oxide (Maeng et al., Applied Physics Letters 96, 082905, 2010).", "limits": "There is no silicon channel, gate metal or fixed charge, and the layer was put at the interface by hand. The potentials have no explicit long-range electrostatics. PET-MAD's energies favour large dipoles more than r²SCAN's do, so it probably exaggerates differences between layers. The slab's free faces can set its gap. The melt's height is fixed by an assumed volume for each oxide, which the added thickness mostly repeats.", "note": "This is one small glass. Its step scatters from glass to glass by 0.6 to 1.2 V, depending on the layer, so only the mean of many is a prediction. A state's shares are as the DFT code divides it among the atoms, and another division would give other shares.", "zero_of_the_shifts": "The blank only adds HfO₂ to HfO₂, which should shift nothing, yet its vacuum step lies 0.26 ± 0.05 V from that of the stack with no layer, for an unknown cause. So the zero of these shifts is unsure by about that much, and those from the blank were mostly more negative than the measured ones.", "threshold_shift_of_all_cells_V": {"mean": -0.28, "standard_error": 0.057, "cells": 126, "mean_from_the_stack_with_no_layer": -0.018}, "r2SCAN": {"vacuum_step_hafnia_less_silica_eV": -1.872, "slab_gap_eV": 3.323, "highest_filled_state_shares": {"O": 0.89, "Si": 0.01, "Hf": 0.01, "Bi": 0.06, "Ti": 0.02}, "lowest_empty_state_shares": {"O": 0.22, "Si": 0.0, "Hf": 0.06, "Bi": 0.0, "Ti": 0.71}, "threshold_shift_V": 0.176, "largest_force_left_eV_per_angstrom": 0.117, "dopants": {"Bi": {"effective_coordination_number": 3.25, "oxygen_bond_angstrom": 2.142, "share_of_its_oxygens_on_Si": 0.43, "share_of_its_oxygens_on_Hf": 0.43}, "Ti": {"effective_coordination_number": 4.18, "oxygen_bond_angstrom": 1.859, "share_of_its_oxygens_on_Si": 0.23, "share_of_its_oxygens_on_Hf": 0.73}}, "Si_O_Si_bridges": 43, "oxygens_on_one_Si": 10, "O_O_bonds": 0}, "structure_from_the_learned_potentials": {"cell_angstrom": [10.5, 10.5, 29.0], "elements": "O O O O O Si Si O O O O O O O Si O O Si O O O Si Si Si Si O O Si O O O Si O Si O O O O O O O Si O O O Si O Si O O Si Si O O Si O Si O O Si Si O O O Si O Si O O Si O Si O O O O Hf Hf O Hf Hf O O O O O O O O Hf O O Hf Hf O Hf O Hf Hf O O O Hf O Hf Hf O Hf O Hf O O O O Hf O Hf Hf O Hf O Hf O Hf O O O O O O O O O O O O O O O Hf Hf Hf O O O O O Bi Ti O Ti O O O O O Ti O O Ti Bi Ti O O Ti O O", "tags": "00010000110000011110000101110100111110010010011010111110110100111001111021121221221111122221212221111121122211212212122211121112221211222121211211111111111111111111111", "positions_angstrom": [[8.595, 2.858, 5.159], [7.49, 2.323, 7.47], [4.572, 2.184, 7.754], [0.154, 3.586, 14.328], [8.938, 7.068, 8.411], [7.246, 3.088, 6.061], [4.482, 1.883, 6.165], [7.182, 4.684, 6.343], [3.144, 8.217, 12.758], [4.703, 0.136, 9.426], [0.291, 10.341, 7.824], [3.583, 8.041, 5.708], [9.866, 8.601, 6.118], [5.073, 6.066, 6.272], [10.054, 2.414, 5.762], [10.008, 4.612, 11.445], [3.388, 4.836, 9.922], [4.54, 1.753, 9.322], [3.866, 3.779, 12.557], [5.875, 2.416, 5.481], [7.478, 7.368, 6.309], [3.532, 6.531, 6.312], [8.811, 2.454, 8.392], [4.279, 7.836, 11.72], [6.568, 6.095, 6.846], [8.791, 3.815, 9.225], [2.3, 10.26, 10.398], [2.425, 1.186, 11.231], [2.935, 6.519, 7.832], [1.943, 5.462, 11.99], [10.207, 0.818, 5.424], [3.209, 9.513, 6.295], [3.142, 2.128, 10.088], [9.953, 8.732, 11.639], [0.345, 9.647, 12.603], [4.795, 8.703, 17.847], [9.013, 1.158, 9.317], [2.65, 5.409, 5.498], [6.499, 6.269, 8.467], [5.754, 2.358, 10.208], [4.184, 0.282, 5.92], [2.167, 3.931, 6.039], [1.002, 5.768, 9.547], [8.343, 9.506, 7.936], [10.048, 2.59, 7.372], [7.649, 6.841, 9.438], [0.44, 0.579, 18.075], [9.527, 10.202, 8.834], [7.867, 5.761, 10.629], [0.786, 3.398, 5.336], [3.453, 5.018, 11.562], [3.796, 8.84, 16.535], [9.907, 9.35, 10.136], [3.913, 8.211, 10.178], [0.608, 5.778, 11.137], [2.064, 4.099, 7.673], [3.466, 9.584, 9.457], [4.742, 9.385, 15.363], [1.741, 9.798, 5.7], [8.584, 4.294, 10.744], [8.673, 8.107, 7.142], [3.147, 9.31, 7.898], [0.005, 7.213, 11.557], [5.689, 8.644, 12.105], [7.07, 9.174, 11.371], [3.262, 2.797, 5.634], [2.335, 5.307, 8.744], [7.127, 8.261, 10.025], [7.091, 0.29, 11.176], [6.7, 1.867, 11.439], [8.402, 8.698, 12.182], [0.245, 10.005, 6.234], [4.008, 2.736, 23.774], [4.937, 2.81, 20.17], [4.892, 6.29, 20.205], [1.567, 2.735, 23.834], [9.624, 0.922, 19.598], [2.716, 4.485, 23.409], [9.216, 7.984, 21.82], [1.362, 9.292, 18.554], [0.128, 6.234, 22.31], [9.257, 9.74, 23.77], [8.271, 2.857, 16.042], [4.392, 5.37, 17.844], [7.426, 0.553, 16.586], [5.368, 9.691, 20.138], [4.527, 6.227, 11.813], [9.256, 2.739, 23.773], [6.815, 2.737, 23.827], [2.715, 0.984, 23.408], [6.496, 0.987, 22.009], [0.067, 2.699, 20.144], [7.962, 4.486, 23.401], [4.049, 4.545, 19.659], [1.567, 9.733, 23.833], [0.13, 2.736, 22.304], [9.219, 0.993, 21.816], [7.304, 1.423, 14.628], [1.828, 1.618, 16.676], [10.356, 6.249, 20.119], [7.528, 7.013, 18.992], [6.091, 5.665, 15.728], [2.715, 7.983, 23.41], [8.2, 2.09, 18.911], [9.119, 7.876, 19.721], [5.378, 6.237, 22.3], [6.492, 4.487, 22.01], [7.963, 7.986, 23.402], [6.031, 1.896, 12.94], [6.728, 9.67, 17.897], [3.968, 0.987, 21.822], [0.702, 0.955, 14.995], [6.816, 6.237, 23.826], [4.009, 9.739, 23.78], [7.414, 5.898, 17.328], [3.967, 7.991, 21.823], [4.059, 8.125, 19.728], [7.965, 0.987, 23.4], [1.244, 0.986, 22.018], [0.131, 9.734, 22.303], [9.067, 4.803, 18.014], [0.195, 4.444, 19.159], [3.178, 7.404, 16.11], [5.378, 2.736, 22.301], [6.399, 3.998, 17.678], [0.412, 8.101, 15.021], [2.183, 4.771, 19.022], [1.242, 4.487, 22.023], [1.569, 6.234, 23.841], [4.011, 6.237, 23.777], [0.818, 5.776, 16.725], [6.816, 9.737, 23.828], [7.239, 8.094, 16.648], [0.048, 9.566, 20.18], [9.213, 4.493, 21.818], [3.965, 4.491, 21.82], [9.257, 6.236, 23.781], [8.217, 9.777, 19.215], [1.244, 7.981, 22.021], [9.85, 4.095, 16.035], [5.377, 9.738, 22.304], [4.227, 0.978, 19.585], [7.811, 3.081, 11.488], [6.494, 7.988, 22.011], [3.441, 1.004, 12.529], [7.111, 10.061, 14.169], [2.464, 7.543, 18.646], [6.396, 8.217, 14.601], [5.091, 4.308, 16.203], [0.645, 3.183, 17.276], [0.139, 1.932, 13.552], [8.891, 1.625, 13.494], [8.857, 6.008, 15.792], [1.074, 1.777, 11.891], [2.838, 9.881, 19.763], [3.286, 4.697, 15.792], [10.226, 7.194, 16.292], [5.735, 1.007, 18.234], [3.075, 2.047, 15.073], [2.742, 5.863, 17.032], [1.872, 9.402, 13.986], [7.113, 2.242, 17.559], [3.074, 1.859, 18.241], [5.617, 2.726, 15.286], [4.157, 2.325, 13.654], [10.198, 8.108, 17.937], [2.542, 9.878, 16.867]]}, "structure_after_r2SCAN": {"cell_angstrom": [10.5, 10.5, 29.0], "elements": "O O O O O Si Si O O O O O O O Si O O Si O O O Si Si Si Si O O Si O O O Si O Si O O O O O O O Si O O O Si O Si O O Si Si O O Si O Si O O Si Si O O O Si O Si O O Si O Si O O O O Hf Hf O Hf Hf O O O O O O O O Hf O O Hf Hf O Hf O Hf Hf O O O Hf O Hf Hf O Hf O Hf O O O O Hf O Hf Hf O Hf O Hf O Hf O O O O O O O O O O O O O O O Hf Hf Hf O O O O O Bi Ti O Ti O O O O O Ti O O Ti Bi Ti O O Ti O O", "tags": "00010000110000011110000101110100111110010010011010111110110100111001111021121221221111122221212221111121122211212212122211121112221211222121211211111111111111111111111", "positions_angstrom": [[8.595, 2.858, 5.159], [7.49, 2.323, 7.47], [4.572, 2.184, 7.754], [0.348, 3.65, 14.194], [8.938, 7.068, 8.411], [7.246, 3.088, 6.061], [4.482, 1.883, 6.165], [7.182, 4.684, 6.343], [3.16, 8.198, 12.656], [4.766, 0.122, 9.407], [0.291, 10.341, 7.824], [3.583, 8.041, 5.708], [9.866, 8.601, 6.118], [5.073, 6.066, 6.272], [10.054, 2.414, 5.762], [10.042, 4.627, 11.441], [3.409, 4.848, 9.903], [4.606, 1.736, 9.297], [3.952, 3.782, 12.48], [5.875, 2.416, 5.481], [7.478, 7.368, 6.309], [3.532, 6.531, 6.312], [8.811, 2.454, 8.392], [4.342, 7.837, 11.673], [6.568, 6.095, 6.846], [8.808, 3.828, 9.208], [2.361, 10.26, 10.375], [2.502, 1.196, 11.173], [2.935, 6.519, 7.832], [1.993, 5.466, 11.985], [10.207, 0.818, 5.424], [3.209, 9.513, 6.295], [3.221, 2.139, 10.054], [10.002, 8.742, 11.622], [0.388, 9.688, 12.559], [5.041, 8.743, 17.647], [9.02, 1.163, 9.321], [2.65, 5.409, 5.498], [6.499, 6.269, 8.467], [5.839, 2.348, 10.146], [4.184, 0.282, 5.92], [2.167, 3.931, 6.039], [1.012, 5.772, 9.552], [8.343, 9.506, 7.936], [10.048, 2.59, 7.372], [7.654, 6.839, 9.427], [0.671, 0.612, 17.894], [9.527, 10.202, 8.834], [7.897, 5.779, 10.627], [0.786, 3.398, 5.336], [3.499, 5.041, 11.531], [4.031, 8.888, 16.344], [9.925, 9.344, 10.12], [3.993, 8.202, 10.13], [0.65, 5.787, 11.144], [2.064, 4.099, 7.673], [3.521, 9.576, 9.435], [4.963, 9.413, 15.159], [1.741, 9.798, 5.7], [8.623, 4.319, 10.724], [8.673, 8.107, 7.142], [3.147, 9.31, 7.898], [0.067, 7.228, 11.562], [5.739, 8.664, 12.08], [7.118, 9.177, 11.324], [3.262, 2.797, 5.634], [2.335, 5.307, 8.744], [7.134, 8.265, 9.988], [7.176, 0.285, 11.115], [6.786, 1.861, 11.368], [8.44, 8.665, 12.142], [0.245, 10.005, 6.234], [4.298, 2.786, 23.57], [5.201, 2.855, 19.979], [5.157, 6.323, 20.005], [1.857, 2.785, 23.631], [9.87, 0.974, 19.416], [3.006, 4.534, 23.205], [9.506, 8.034, 21.616], [1.63, 9.335, 18.379], [0.418, 6.284, 22.106], [9.547, 9.79, 23.567], [8.45, 2.929, 15.909], [4.611, 5.469, 17.66], [7.66, 0.617, 16.466], [5.653, 9.729, 19.916], [4.595, 6.23, 11.786], [9.546, 2.789, 23.569], [7.105, 2.787, 23.624], [3.005, 1.034, 23.204], [6.786, 1.037, 21.806], [0.338, 2.742, 19.949], [8.252, 4.536, 23.198], [4.299, 4.581, 19.458], [1.856, 9.783, 23.629], [0.419, 2.786, 22.1], [9.509, 1.043, 21.613], [7.461, 1.47, 14.523], [1.991, 1.685, 16.559], [10.632, 6.313, 19.93], [7.771, 7.084, 18.855], [6.306, 5.745, 15.585], [3.005, 8.033, 23.206], [8.432, 2.149, 18.766], [9.389, 7.93, 19.533], [5.668, 6.287, 22.096], [6.782, 4.537, 21.807], [8.253, 8.036, 23.198], [6.116, 1.862, 12.864], [6.966, 9.728, 17.773], [4.258, 1.037, 21.619], [0.857, 1.013, 14.896], [7.106, 6.287, 23.622], [4.299, 9.789, 23.576], [7.616, 5.952, 17.207], [4.257, 8.04, 21.62], [4.326, 8.157, 19.526], [8.255, 1.037, 23.196], [1.534, 1.036, 21.815], [0.421, 9.784, 22.1], [9.266, 4.872, 17.874], [0.428, 4.497, 18.979], [3.38, 7.46, 15.942], [5.668, 2.786, 22.098], [6.588, 4.066, 17.549], [0.623, 8.084, 14.844], [2.428, 4.824, 18.839], [1.532, 4.537, 21.819], [1.858, 6.284, 23.637], [4.301, 6.287, 23.573], [1.009, 5.82, 16.57], [7.106, 9.787, 23.624], [7.492, 8.162, 16.516], [0.324, 9.622, 19.996], [9.503, 4.542, 21.614], [4.254, 4.54, 21.616], [9.547, 6.286, 23.578], [8.484, 9.832, 19.052], [1.534, 8.031, 21.818], [10.029, 4.162, 15.878], [5.667, 9.787, 22.101], [4.46, 1.033, 19.404], [7.849, 3.105, 11.463], [6.784, 8.038, 21.808], [3.506, 1.003, 12.475], [7.311, 10.114, 14.072], [2.717, 7.582, 18.474], [6.652, 8.24, 14.466], [5.291, 4.387, 16.043], [0.825, 3.254, 17.134], [0.273, 1.986, 13.46], [9.026, 1.695, 13.382], [9.039, 6.047, 15.642], [1.158, 1.819, 11.797], [3.106, 9.904, 19.595], [3.492, 4.752, 15.633], [10.408, 7.235, 16.135], [5.947, 1.062, 18.052], [3.26, 2.079, 14.998], [2.942, 5.93, 16.875], [2.005, 9.472, 13.858], [7.328, 2.314, 17.426], [3.271, 1.933, 18.115], [5.793, 2.795, 15.167], [4.287, 2.333, 13.555], [10.461, 8.166, 17.765], [2.788, 9.93, 16.704]]}, "run_times": ["melt and quench of 2 cells with the learned potential PET-MAD, 64 runs (167 atoms): 2,158 to 6,281 s each on 4 vCPUs (AMD EPYC, Intel Xeon).", "r²SCAN relaxation, 128 runs (167 atoms): 103 to 1,185 s each on 16 vCPUs (AMD EPYC, Intel Xeon).", "HSE06 single point, 4 runs (167 atoms): 488 to 725 s each on 16 vCPUs (AMD EPYC, Intel Xeon)."]}